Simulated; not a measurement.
{"formula": "La3VO6", "space_group": "Cmc2_1", "property": "piezoelectric response", "method": {"name": "r²SCAN+U (U = 1 eV on V), from the Berry phases and stresses of strained cells, the Born charges and the vibrations at Γ, at 0 K, with those charges from Berry phases, and with the electronic permittivity in HSE06, in its magnetic order", "program": "dft", "known_error": "In our tests of r²SCAN on three crystals like wurtzite, d₃₃ was 2 to 20% from the measured one, and a soft crystal's coefficients, or those whose electrons' and atoms' parts largely cancel, can be much further off; none of those tests was on a magnet."}, "notes": ["Perturbation theory here doesn't take r²SCAN with spin, so the electronic permittivity, on which k² and g rest in part, is HSE06's. In our tests HSE06's electronic permittivity was 5% below the measured one in MnO, and 7 to 25% below PBEsol+U's in four oxides.", "The coefficients are the independent ones of one domain, in Voigt's notation, with x along a and y in the plane of a and b. e is for a held strain, and d for a free crystal. Both change sign in the inverted crystal.", "The remaining notes are on the crystal's structure and ground state.", "In our tests on oxides, the gap in r²SCAN with a U missed measured ones by 0.5 eV on average, and was about as often too wide as too narrow.", "r²SCAN+U can choose the wrong magnetic order, or give one to a crystal that really has none."], "caution": "The crystal's structure or ground state is in some doubt; see the notes after the results.", "structure": {"cell": {"a": 9.417, "b": 11.841, "c": 5.742}, "sites": [["La", "4a", 0, 0.1051, 0], ["La", "8b", 0.1945, 0.3928, 0.0368], ["V", "4a", 0, 0.3074, 0.5739], ["O", "4a", 0, 0.286, 0.2439], ["O", "4a", 0, 0.453, 0.7151], ["O", "8b", 0.1518, 0.2391, 0.7425], ["O", "8b", 0.1593, 0.012, 0.2712]], "relaxed_in": "r²SCAN+U (U = 1 eV on V)", "starting_structure": "a calculated one from the Alexandria database"}, "values": {"largest_longitudinal_e_C_per_m2": 0.19, "largest_longitudinal_d_pC_per_N": 1.8, "largest_shear_d_pC_per_N": 4.7, "size_of_hydrostatic_d_pC_per_N": 2.0, "largest_longitudinal_g_mV_m_per_N": 10.0, "largest_thickness_coupling_k2_percent": 0.1, "largest_shear_thickness_coupling_k2_percent": 0.4, "largest_clamped_film_e31f_C_per_m2": 0.4, "largest_harvesting_figure_GPa": 0.93, "e_C_per_m2": {"e15": 0.18, "e24": -0.07, "e31": -0.26, "e32": -0.38, "e33": 0.05}, "d_pC_per_N": {"d15": 4.7, "d24": -1.8, "d31": -1.2, "d32": -2.4, "d33": 1.6}, "elastic_constants_GPa": {"C11": 186, "C12": 71.6, "C13": 88.7, "C22": 182, "C23": 86.5, "C33": 234, "C44": 40.5, "C55": 37.3, "C66": 34.8}}, "ground_state": {"method": "r²SCAN+U", "program": "dft", "energy_above_hull_meV_per_atom": 64, "magnetic_order": "ferromagnetic", "kind_of_order_is_decided_in_this_method": false}, "notes_on_the_results": {"notes": ["The longitudinal e is largest in size along (x, y, z) = (0.00, 0.83, 0.55), at −0.19 C/m². Of that, −0.17 comes from the electrons with the atoms held, and −0.02 from the atoms' shifts.", "A plate's most nearly longitudinal thickness vibration has a coupling k² of up to 0.1%, with the plate's normal along (x, y, z) = (0.00, 0.85, 0.52). Along it, the static permittivity with the cell held is 18.8, and the stiffness against stretching is 180 GPa. A shear thickness vibration's k² is up to 0.4%, with the normal along a. Its motion is along (x, y, z) = (0.00, 0.00, 1.00), with an e of 0.18 C/m² in size and a stiffness at zero field of 37.3 GPa. The static permittivity along that normal is 21.3.", "In a film that its substrate holds in the plane, the transverse coefficient e₃₁,f, which is the charge on its faces for a stretch in the plane, is up to 0.40 C/m² in size, with the film's normal along c. With that normal, e₃₁,f is −0.40 C/m² for a stretch along (x, y, z) = (0.00, 1.00, 0.00), against −0.28 for one across that. Of the −0.40, −0.34 comes from the electrons with the atoms held, and −0.06 from the atoms' shifts, to which the vibration at 151 cm⁻¹ (77% O and 13% La, by kinetic energy) gives −0.47. The harvesting figure e₃₁,f²/ε is up to 0.93 GPa, with the normal along c, where the film's relative permittivity is 19.7.", "In size, the largest longitudinal d is 1.8 pC/N, along (x, y, z) = (0.63, 0.00, 0.77). The largest voltage coefficient g of a plate with electrodes on its faces, which is d over the free crystal's permittivity, both along its normal, is 10.0 mV m/N, along (x, y, z) = (0.60, 0.00, 0.80). The largest shear coefficient of any cut is 4.7 pC/N in size, with the field along a, and the shear in a plane that contains the field. The hydrostatic coefficient, which is the polarisation that an equal pressure on all sides gives, is 2.0 pC/N in size. For a field along the polar axis, in whichever sense gives the larger result, the least of the three principal strain coefficients is −1.6 pC/N.", "For comparison, the crystal was relaxed again and calculated wholly in PBEsol, with a U of 2.4 eV on V. Its volume there is 2.4% smaller. Its gap on the k-mesh is then 1.21 eV. That gives a largest longitudinal e of 0.25 C/m² and d of 1.7 pC/N. That relaxation, and any run in PBEsol with phonons or Berry phases, count in this record's times, but not in its values.", "The remaining notes are on the crystal's structure and ground state.", "The magnetic order is undecided, since the lowest states are too close to rank with confidence.", "The gap depends on the order: in r²SCAN+U and on the same k-points, another state, with opposed spins and no net moment, has a gap that is 0.11 eV wider."]}, "run_times": {"this_property": ["r²SCAN+U finite-difference Γ-point phonons with their ground state (20 atoms, 80 k-points, spin-polarised): 12 min on 16 vCPUs (AMD EPYC).", "r²SCAN+U single point with Berry-phase polarisation, 42 runs (20 atoms, spin-polarised): from 36 s (150 k-points) to 2.5 min (175 k-points) on 16 vCPUs, summing to 49 min.", "HSE06 single point (20 atoms, 32 k-points, spin-polarised): 7.3 min on 16 vCPUs (AMD EPYC).", "HSE06 DFPT permittivity and Born charges with their ground state (20 atoms, 32 k-points, further k-points of its own for the field's response, spin-polarised): 5.2 min on 32 vCPUs (AMD EPYC).", "PBEsol+U single point, 5 runs (20 atoms, spin-polarised): from 14 s (16 k-points, light settings) to 68 s (120 k-points) on 4 vCPUs (AMD EPYC), summing to 2.5 min.", "PBEsol+U search for the lowest filling of the orbitals, 2 runs (20 atoms, 8 k-points, spin-polarised, light settings): 11 to 33 s each on 4 vCPUs (AMD EPYC).", "PBEsol+U relaxation (20 atoms, 32 k-points, spin-polarised, 6 steps): 24 s on 16 vCPUs (AMD EPYC).", "PBEsol+U single point with band energies, 2 runs (20 atoms, 120 k-points, spin-polarised): 25 s (bands at 4 k-points) and 51 s (bands at 56 k-points) on 16 vCPUs (AMD EPYC).", "PBEsol+U DFPT Γ-point phonons, permittivity and Born charges with their ground state (20 atoms, 90 k-points, further k-points of its own for the field's response, spin-polarised): 2.6 min on 16 vCPUs (AMD EPYC).", "PBEsol+U single point with Berry-phase polarisation, 7 runs (20 atoms, 150 k-points, spin-polarised): 17 to 40 s each on 16 vCPUs (AMD EPYC), summing to 3.5 min.", "Together these used 23 vCPU-hours."]}}